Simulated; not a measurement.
{"defect": "a vacancy of O", "passivant": "H", "place": "0.1 Å into the amorphous SiO₂ from interface 1, the upper (001) face of Si under SiO₂", "stack": "HfO₂/SiO₂ on Si(001)", "series": ["the passivants of one O vacancy (at O99, a vacancy of O) in a stack of HfO₂/SiO₂ on Si(001), by the passivant", "H, at the vacancy that O99 leaves in a stack of HfO₂/SiO₂ on Si(001), and in stacks of the same bonding, by the channel's share of Ge"], "model": "The clean cell has 289 atoms and is 10.9 × 10.9 Å in the plane. It repeats 16 Å of Si, 6 Å of amorphous SiO₂, 10 Å of amorphous HfO₂ and 6 Å of amorphous SiO₂, with no vacuum. The cell is a periodic stack of 16 Å of Si(001), at its own r²SCAN lattice in the plane, and 10 Å of amorphous HfO₂, of about 9.5 g/cm³, with 6 Å of amorphous SiO₂ between them on each side. The channel's two faces have 24 Si–O and 4 Si–H bonds, and 2 Si–Si between their own atoms. The film has just enough oxygen to close every shell. The learned potentials NEP89 and PET-MAD melted the film and cooled it over about 160 ps, with restraints that kept the faces' chosen bonds, the layers and a small dipole, and kept it from crystallising. It was chosen from several such quenches for a clean gap and a weak field in the channel, in r²SCAN. r²SCAN made and undid 24 defects in it, to let it settle, and relaxed its atoms and its period. A real interface has many local structures, and this is only one model.", "method": "Plane-wave PAW DFT in our DFT code, with waves that fade out about a cutoff of 510 eV and end at 561, the one k-point (¼, ¼, ¼) and 0.01 eV of Gaussian smearing. The meta-GGA r²SCAN and the screened hybrid HSE06 each relaxed all the atoms, at a fixed lattice. The learned potential PET-MAD, which knows no charge, relaxed 48 starts of the bare defect and 48 with the passivant, and proposed their forms. Rough neutral single points, and then the relaxed states' orbitals, suggested which charges could be stable with the Fermi level between about -1.6 and 2.7 eV on HSE06's scale below. No charge past ±4 was tried, nor past ±2 in a cell that differs from the clean one only by an O atom or an added H. r²SCAN relaxed the likeliest forms, and any that were built by rule, with the charge +2, 0, −1 or −2 when bare and +1, 0 or −1 with the passivant. In each charge that the bare defect or the passivated one held, it also relaxed any new form among the lowest two that another learned potential found from those forms and 32 or more distortions. For the bare and the passivated defect that search had two rounds, whose starts and forms are counted together, repeats included. The second had more and other distortions, and handed up to twice as many forms to r²SCAN. HSE06 relaxed the lowest of them, and further starts. Each charge's lowest state was then solved again with a free spin and a search for lower electronic states. A charge counts only if it stays at the defect, and its periodic images are removed by this study's own solution of Komsa and Pasquarello's model for layered dielectrics. The single points are only of the charges that HSE06 holds. So small a cell can't show a shallow level. A layer's band edges are calculated apart, in the same functional on a k-mesh, and lined up by the potential at its inner atoms. They are the bulk material's, and lack a thin layer's confinement, though a monolayer's are those of the lone sheet. A crystal's have r²SCAN's shift from spin–orbit coupling, which nothing else has, and a glass's lie in the tails of its bands. No energy has vibrations or temperature.", "known_errors": "Against 10 measured activation energies of H₂'s reaction with dangling bonds and of the H's loss, with zero-point terms, HSE06 was 0.35 eV off on average (16% of their size). That missed our marks, but beat predicting no change between like cases. The others' mean misses were: HISS 0.36 eV (17%), r²SCAN 0.39 eV (18%). At the Si and Ge of a channel, its barriers counted from H₂ in the gas were on average 0.33 eV too low (21%), and its energies to free an H atom 0.48 eV too high (18%). Some of the measured barriers count from H₂ dissolved in the oxide, which could move that first error by 0.1 eV (6%) either way. Those are all in Si, SiGe, SiC or SiO₂, and no other material's, passivant's or step's energy was checked. r²SCAN's anharmonic X–H stretches were on average 2.6% from 12 measured ones, some of them on free surfaces. That failed our check, as it did no better between like cases than predicting no change. Against 10 measured levels of dangling bonds at Si and SiC under SiO₂, HSE06 was 0.58 eV off on average (28% of the gap). That failed our check, as it did no better between like cases than predicting no change. On Si its +1/0 levels were on average 0.31 eV too low (28%), and its 0/−1 levels 0.13 eV too high (12%). On SiC those of a C adatom over a second-layer C, which may not be the measured centre, were 2.01 eV too high (62%). Against 46 measured levels of main-group defects in bulk crystals, placed in the middle of such stacks' channels, HSE06 gave a value for 43, and was 0.13 eV off on average (7% of the gap). That missed our marks, but beat predicting no change between like cases. Against 24 measured levels of transition metals placed likewise, HSE06 was 0.18 eV off on average (13% of the gap). That passed our check. Against 9 measured levels in insulators, which are less surely assigned, HSE06 gave a value for 7, and was 0.54 eV off on average (8% of the insulator's calculated gap), mostly too low. That missed our marks, but beat predicting no change between like cases. Against 36 measured valence offsets at insulators, HSE06 was 0.73 eV off on average (36% of their size), mostly too low. That missed our marks, but beat predicting no change between like cases. HSE06's isotropic hyperfine couplings were a median of 22% from 9 measured ones. That missed our marks, but beat predicting no change between like cases. This stack's HSE06 barrier for holes from Si into amorphous SiO₂, as a mean over its interfaces, is 0.61 eV (14%) under the median of 4 laboratories' measurements. This stack's HSE06 barrier for holes from amorphous HfO₂ into amorphous SiO₂, as a mean over its interfaces, is 0.54 eV (53%) under the median of 2 laboratories' measurements. This stack's HSE06 barrier for electrons from the valence edge of Si into amorphous SiO₂, as a mean over its interfaces, is 0.63 eV (15%) under the median of 2 laboratories' measurements. A 4×4 k-mesh moved r²SCAN's formation energies of seven defects by up to 0.03 eV (about 1%) in a stack on Si that is 12 Å wide, and a Si vacancy's by 0.18 eV (about 5%) in one of 11 Å. The search for forms had one round unless the method says two, and it can miss a lower one, above all in a glass. After one round, a harder search put some charge over 0.1 eV lower in r²SCAN in 18 of 70 random defects, by 0.55 eV on average (19% of those formation energies) and up to 1.3. After two, a third round did so in 8 of 50 others, by 0.47 eV on average (23% of those formation energies) and up to 1.0. A state with fewer than two unpaired electrons had our DFT code's light search for lower electronic states, and its standard one lowered none of 180 such states. In 139 defects, VASP's r²SCAN levels on the same structures differed by 0.02 eV on average (0.8% of the first layer's HSE06 gap). In 73 cases drawn at random, a wider search from another seed found a passivated form over 0.1 eV lower in r²SCAN for 21, by up to 3.44 eV (74% of its binding energy). In 69 cases, VASP's r²SCAN binding energy on the same structures differed by 0.03 eV on average (0.5%).", "notes": ["The lone interstitial: In HSE06's charge +1 it brings the new bonds Si47–H290 and Si52–H290. In HSE06's charge −1 it brings the new bond Si52–H290.", "Bare: In r²SCAN the search found a lower electronic state for charge −2, whose energy is given without a relaxation of its own.", "Bare: The defect may have further levels in its own layer's wider gap, since a charge whose orbital lies in the bands of Si can't be kept on it here.", "Bare: At a level outside the gap of Si, one of the two charges would in time give its carrier to those bands. It stays at the defect here, since this thin cell's gap is wider or its own atoms hold it."], "conventions": "Edges, levels and orbitals count from each functional's own valence edge of Si, where that layer comes nearest to the bare defect, though a lone interstitial inside that layer counts from the edge at its own place. A built-in field makes that edge vary with depth, which moves any energy that changes the charge. A binding energy is what it takes to remove the passivant, and a reaction energy is negative where passivation gives energy off. An energy at an edge or at mid-gap has the Fermi level there in Si, and each defect in its lowest held charge. Atoms keep their numbers in the clean stack, added ones follow those, and z runs across the layers. Each near atom is at its periodic image nearest the defect, so a bond may cross the cell's edge. An IAO charge is an atom's charge in our DFT code's intrinsic atomic orbitals.", "band_edges_eV": {"HSE06": {"Si": {"valence": 0.0, "conduction": 1.13}, "amorphous SiO₂": {"valence": -3.95, "conduction": 3.52}, "amorphous HfO₂": {"valence": -3.2, "conduction": 2.36}}, "HISS": {"Si": {"valence": 0.0, "conduction": 1.41}, "amorphous SiO₂": {"valence": -4.44, "conduction": 4.1}, "amorphous HfO₂": {"valence": -3.63, "conduction": 2.73}}, "TASK": {"Si": {"valence": 0.0, "conduction": 1.0}, "amorphous SiO₂": {"valence": -3.72, "conduction": 4.77}, "amorphous HfO₂": {"valence": -2.93, "conduction": 2.39}}, "r²SCAN": {"Si": {"valence": 0.0, "conduction": 0.76}, "amorphous SiO₂": {"valence": -3.35, "conduction": 3.01}, "amorphous HfO₂": {"valence": -2.68, "conduction": 1.77}}, "G₀W₀ from HSE06, in the bulk crystal, on HSE06's scale, with no like correction to the defect's levels": {"known_error": "G₀W₀'s edges aren't shown to be better than the hybrids'. It has no vertex terms or vibrations, its gap of Si is 1.41 eV, or 26% over the 1.12 measured at room temperature, and a start from r²SCAN made seven crystals' gaps 6 to 15% narrower.", "Si": {"valence": -0.55, "conduction": 0.86}}}, "binding_energy_eV": {"against a free H atom": {"with both in charge 0": {"HSE06": 1.26, "HISS": 1.33, "r²SCAN": 1.42}, "with both in charge −1": {"HSE06": 3.63, "HISS": 3.72}, "at the valence edge": {"HSE06": 2.16, "HISS": 2.36, "r²SCAN": 2.05}, "at mid-gap": {"HSE06": 1.59, "HISS": 1.66, "r²SCAN": 1.67}, "at the conduction edge": {"HSE06": 1.63, "HISS": 1.64, "r²SCAN": 1.64}}, "against interstitial H, as found at one place 6.5 Å into the Si": {"at the valence edge, where HSE06 gives that the charge +1": {"HSE06": 0.73, "r²SCAN": 0.74}, "at mid-gap, where HSE06 gives that the charge +1": {"HSE06": 0.73, "r²SCAN": 0.74}, "at the conduction edge, where HSE06 gives that the charge −1": {"HSE06": 0.64, "r²SCAN": 0.7}}}, "reaction_energy_at_mid-gap_eV": {"exchanging atoms with H₂ molecules": {"HSE06": 0.67, "HISS": 0.6, "r²SCAN": 0.66}}, "effect on the gap of Si": {"bare, it is neutral across the gap; with the passivant, it has a deep level in the gap": ["HSE06", "HISS", "TASK", "r²SCAN"]}, "lowest_held_charges_as_the_Fermi_level_rises_through_that_gap": {"bare": {"HSE06": ["0"], "HISS": ["0"], "TASK": ["0"], "r²SCAN": ["0"]}, "passivated": {"HSE06": ["+1", "−1"], "HISS": ["+1", "0", "−1"], "TASK": ["+1", "−1"], "r²SCAN": ["+1", "−1"]}}, "charge_transition_levels_eV": {"bare": {"0/−1, which are never the lowest together in HSE06": {"HSE06": 3.13, "HISS": 3.49, "TASK": 3.34}, "0/−2": {"HSE06": 2.32, "HISS": 2.69, "TASK": 2.38, "r²SCAN": 1.96}, "−1/−2, which are never the lowest together in HSE06": {"HSE06": 1.5, "HISS": 1.89, "TASK": 1.41}}, "passivated": {"+1/0, which are never the lowest together in HSE06": {"HSE06": 0.9, "HISS": 1.03, "TASK": 0.77, "r²SCAN": 0.63}, "+1/−1": {"HSE06": 0.83, "HISS": 1.07, "TASK": 0.62, "r²SCAN": 0.58}, "0/−1, which are never the lowest together in HSE06": {"HSE06": 0.76, "HISS": 1.1, "TASK": 0.46, "r²SCAN": 0.54}}}, "agreement_of_the_functionals": {"spread_of_the_binding_energy_at_mid-gap": "0.08 eV, or 5% of HSE06's binding energy", "all_give_the_reaction_with_the_elements_one_sign": true}, "bare_at_mid-gap_in_HSE06": [{"charge": "0", "net_spin_moment_mu_B": 0, "atoms": [{"atom": "Si96", "bonds_angstrom": {"O107": 1.678, "Si88": 2.386, "Si87": 2.438, "Si95": 2.489}, "bond_angles_degrees": [97.6, 102.7, 105.7, 110.9, 114.8, 123.1], "iao_charge": 0.56, "iao_charge_in_the_clean_stack": 1.08}, {"atom": "Si95", "bonds_angstrom": {"O106": 1.649, "Si84": 2.371, "Si85": 2.403, "Si96": 2.489}, "bond_angles_degrees": [103.1, 103.6, 108.7, 110.1, 112.8, 118.6], "iao_charge": 0.56, "iao_charge_in_the_clean_stack": 1.08}], "distances_across_the_defect_angstrom": {"Si96–Si95": 2.49}, "new_bonds_angstrom": {"Si95–Si96": 2.49}, "largest_move_of_a_host_atom_angstrom": {"within 5 Å": 0.42, "beyond": 0.12}, "included_correction_for_periodic_images_eV": 0.0}], "passivated_in_HSE06": [{"charge": "+1", "net_spin_moment_mu_B": 0, "atoms": [{"atom": "H290", "bonds_angstrom": {"Si96": 1.657, "Si95": 1.681}, "bond_angles_degrees": [172.0], "iao_charge": -0.18}, {"atom": "Si96", "bonds_angstrom": {"O107": 1.633, "H290": 1.657, "Si88": 2.361, "Si87": 2.425}, "bond_angles_degrees": [92.5, 98.4, 102.6, 108.6, 116.6, 129.0], "iao_charge": 0.81, "iao_charge_in_the_clean_stack": 1.08}, {"atom": "Si95", "bonds_angstrom": {"O106": 1.613, "H290": 1.681, "Si84": 2.331, "Si85": 2.376}, "bond_angles_degrees": [95.2, 99.2, 103.4, 109.2, 117.2, 126.2], "iao_charge": 0.82, "iao_charge_in_the_clean_stack": 1.08}], "distances_across_the_defect_angstrom": {"Si96–Si95": 3.33}, "new_bonds_angstrom": {"Si95–H290": 1.68, "Si96–H290": 1.66}, "largest_move_of_a_host_atom_angstrom": {"within 5 Å": 0.26, "beyond": 0.08}, "localised_orbitals": [{"eV": 1.12, "spin": "both", "filling": 0.0, "share_on_the_near_atoms": 0.52, "largest_shares": {"Si95": 0.11, "Si96": 0.1, "H290": 0.09, "Si84": 0.04}}], "included_correction_for_periodic_images_eV": -0.02, "near_atoms_angstrom": {"H290": [0.06, 0.0, -0.21], "Si95": [-1.22, -1.08, -0.41], "Si96": [1.29, 1.11, -0.24], "O106": [-1.69, -1.2, 1.13], "O107": [1.75, 1.17, 1.32], "Si87": [-0.05, 2.7, -1.5], "Si85": [0.04, -2.69, -1.62], "Si84": [-2.79, 0.17, -1.6], "Si88": [2.74, 0.0, -1.73], "Si79": [-1.34, 1.39, -3.03], "Si80": [1.32, -1.32, -3.09], "Si160": [-1.61, -2.09, 2.49], "Si175": [2.73, 0.7, 2.58], "O220": [-0.49, -3.2, 2.19], "O97": [2.83, -2.7, 0.03], "O129": [3.04, -0.87, 2.36], "O169": [-1.0, -1.21, 3.68], "Si93": [-1.93, 3.62, -0.38], "Si94": [1.74, -3.84, -0.43]}}, {"charge": "0", "net_spin_moment_mu_B": 1, "atoms": [{"atom": "H290", "bonds_angstrom": {"Si95": 1.497}, "iao_charge": -0.15}, {"atom": "Si96", "bonds_angstrom": {"O107": 1.665, "Si88": 2.357, "Si87": 2.417}, "bond_angles_degrees": [106.0, 114.9, 128.8], "iao_charge": 0.55, "iao_charge_in_the_clean_stack": 1.08}, {"atom": "Si95", "bonds_angstrom": {"H290": 1.497, "O106": 1.637, "Si84": 2.332, "Si85": 2.38}, "bond_angles_degrees": [100.8, 105.2, 105.7, 107.5, 113.1, 122.7], "iao_charge": 0.7, "iao_charge_in_the_clean_stack": 1.08}], "distances_across_the_defect_angstrom": {"Si96–Si95": 3.94}, "new_bonds_angstrom": {"Si95–H290": 1.5}, "largest_move_of_a_host_atom_angstrom": {"within 5 Å": 0.79, "beyond": 0.05}, "hirshfeld_spins": {"Si96": 0.49, "Si87": 0.07}, "hyperfine_couplings_MHz": [{"atom": "Si96", "isotope": "Si-29", "isotropic": -390.0, "principal_values": [-507.1, -332.9, -329.9]}, {"atom": "Si87", "isotope": "Si-29", "isotropic": -76.5, "principal_values": [-87.2, -72.8, -69.4]}, {"atom": "Si88", "isotope": "Si-29", "isotropic": -44.5, "principal_values": [-52.4, -41.9, -39.2]}, {"atom": "Si79", "isotope": "Si-29", "isotropic": -30.8, "principal_values": [-40.2, -26.6, -25.5]}], "localised_orbitals": [{"eV": -0.03, "spin": "up", "filling": 1.0, "share_on_the_near_atoms": 0.72, "largest_shares": {"Si96": 0.38, "Si87": 0.07, "Si88": 0.06}}], "included_correction_for_periodic_images_eV": 0.0}, {"charge": "−1", "net_spin_moment_mu_B": 0, "atoms": [{"atom": "H290", "bonds_angstrom": {"Si96": 1.534}, "iao_charge": -0.19}, {"atom": "Si96", "bonds_angstrom": {"H290": 1.534, "O107": 1.71, "Si87": 2.44, "Si95": 2.449, "Si88": 2.616}, "iao_charge": 0.53, "iao_charge_in_the_clean_stack": 1.08}, {"atom": "Si95", "bonds_angstrom": {"O106": 1.665, "Si84": 2.374, "Si85": 2.394, "Si96": 2.449}, "bond_angles_degrees": [103.8, 107.0, 107.7, 108.4, 113.5, 115.7], "iao_charge": 0.53, "iao_charge_in_the_clean_stack": 1.08}], "distances_across_the_defect_angstrom": {"Si96–Si95": 2.45}, "new_bonds_angstrom": {"Si95–Si96": 2.45, "Si96–H290": 1.53}, "largest_move_of_a_host_atom_angstrom": {"within 5 Å": 0.62, "beyond": 0.14}, "included_correction_for_periodic_images_eV": -0.05}], "hydrogen's_vibrations_in_r²SCAN": {"charge": "+1", "harmonic_modes_of_its_H_with_all_other_atoms_held_per_cm": [596, 788, 1624], "their_zero_point_energy_eV": {"H": 0.186, "D": 0.132}}, "higher_forms_with_the_passivant": {"charge +1": {"r²SCAN": [{"eV_higher": 0.26, "net_spin_moment_mu_B": 0, "new_bonds_angstrom": {"Si87–H290": 1.65, "Si95–Si96": 2.48, "Si96–H290": 1.66}, "broken_bonds_angstrom": {"Si87–Si96": 3.19}}, {"eV_higher": 0.43, "net_spin_moment_mu_B": 0, "new_bonds_angstrom": {"Si85–H290": 1.61, "Si95–Si96": 2.47, "Si95–H290": 1.66}, "broken_bonds_angstrom": {"Si85–Si95": 3.15}}, {"eV_higher": 0.55, "net_spin_moment_mu_B": 0, "new_bonds_angstrom": {"Si84–H290": 1.6, "Si95–Si96": 2.45, "Si95–H290": 1.61}, "broken_bonds_angstrom": {"Si84–Si95": 3.12}}, {"eV_higher": 0.8, "net_spin_moment_mu_B": 0, "new_bonds_angstrom": {"Si95–Si96": 2.48, "O107–H290": 0.97}}, {"eV_higher": 0.86, "net_spin_moment_mu_B": 0, "new_bonds_angstrom": {"Si95–Si96": 2.49, "O129–H290": 1.0}}, {"eV_higher": 1.0, "net_spin_moment_mu_B": 0, "new_bonds_angstrom": {"Si95–Si96": 2.49, "O220–H290": 0.97}}]}, "charge 0": {"HSE06": [{"eV_higher": 0.16, "net_spin_moment_mu_B": 1, "new_bonds_angstrom": {"Si96–H290": 1.56}}], "r²SCAN": [{"eV_higher": 0.05, "net_spin_moment_mu_B": 1, "new_bonds_angstrom": {"Si96–H290": 1.49}}, {"eV_higher": 0.14, "net_spin_moment_mu_B": 1, "new_bonds_angstrom": {"Si95–H290": 1.79, "Si96–H290": 1.61}}, {"eV_higher": 0.43, "net_spin_moment_mu_B": 1, "new_bonds_angstrom": {"Si84–H290": 1.64, "Si95–Si96": 2.39, "Si95–H290": 1.6}, "broken_bonds_angstrom": {"Si84–Si95": 3.21}}, {"eV_higher": 0.99, "net_spin_moment_mu_B": 1, "new_bonds_angstrom": {"Si95–Si96": 2.37, "O106–H290": 0.97}, "broken_bonds_angstrom": {"Si95–O106": 2.51}}]}, "charge −1": {"r²SCAN": [{"eV_higher": 0.23, "net_spin_moment_mu_B": 0, "new_bonds_angstrom": {"Si95–H290": 1.48}}, {"eV_higher": 0.31, "net_spin_moment_mu_B": 0, "new_bonds_angstrom": {"Si93–H290": 1.53, "Si95–Si96": 2.48}, "broken_bonds_angstrom": {"Si82–Si93": 3.07}}, {"eV_higher": 0.46, "net_spin_moment_mu_B": 0, "new_bonds_angstrom": {"Si96–H290": 1.48}}, {"eV_higher": 1.45, "net_spin_moment_mu_B": 0, "new_bonds_angstrom": {"Si95–Si96": 2.31, "O106–H290": 0.96}, "broken_bonds_angstrom": {"Si95–O106": 2.88}}, {"eV_higher": 2.45, "net_spin_moment_mu_B": 0, "new_bonds_angstrom": {"O106–H290": 0.99}}, {"eV_higher": 2.88, "net_spin_moment_mu_B": 0, "new_bonds_angstrom": {"O97–H290": 0.98}}, {"eV_higher": 3.13, "net_spin_moment_mu_B": 0, "new_bonds_angstrom": {"O129–H290": 1.0}}]}}, "run_times": ["r²SCAN relaxation in our DFT code, 79 runs (288 to 290 atoms): 105 to 2,338 s each on 16 vCPUs (AMD EPYC, AMD EPYC 9755, Intel Xeon, Intel Xeon 6975P-C, Intel Xeon Platinum 8259CL, Intel Xeon Platinum 8488C).", "search of the defect's forms with the learned potential PET-MAD, 6 runs (288 to 290 atoms): 299 to 848 s each on 16 vCPUs (AMD EPYC).", "r²SCAN single point with a search for lower states in our DFT code, 6 runs (288 to 290 atoms): 184 to 1,424 s each on 32 vCPUs (AMD EPYC).", "r²SCAN rough single points on the proposed forms in our DFT code, 10 runs (288 to 290 atoms): 38 to 252 s each on 16 vCPUs (AMD EPYC, Intel Xeon).", "relaxations with a learned potential, and not DFT, 17 runs (288 to 290 atoms): 6 to 17 s each on one shared H100.", "HSE06 relaxation in our DFT code, 4 runs (289 to 290 atoms): 290 to 1,132 s each on 32 vCPUs (AMD EPYC).", "HSE06 single point with a search for lower states in our DFT code, 4 runs (289 atoms): 65 to 82 s each on one H100.", "HSE06 relaxation in our DFT code, 6 runs (288 to 290 atoms): 22 to 62 s each on one H200.", "HSE06 single point with a search for lower states in our DFT code, 6 runs (288 to 290 atoms): 65 to 81 s each on one H200.", "HISS single point with a search for lower states in our DFT code, 4 runs (288 to 289 atoms): 81 to 100 s each on one H200.", "TASK single point with a search for lower states in our DFT code, 4 runs (288 to 289 atoms): 215 to 603 s each on 32 vCPUs (AMD EPYC, Intel Xeon).", "r²SCAN relaxation in our DFT code (289 atoms): 15 s on one H100.", "r²SCAN single point with a search for lower states in our DFT code, 3 runs (289 atoms): 19 to 20 s each on one H100.", "HSE06 relaxation in our DFT code, 4 runs (289 atoms): 22 to 45 s each on one H100.", "HISS single point with a search for lower states in our DFT code, 3 runs (289 atoms): 81 to 95 s each on one H100.", "TASK single point with a search for lower states in our DFT code, 3 runs (289 atoms): 19 to 20 s each on one H100.", "r²SCAN displacements of hydrogen in our DFT code (289 atoms): 306 s on 16 vCPUs (AMD EPYC)."]}